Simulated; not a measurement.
{"formula": "Li2TlSb", "space_group": "Fm-3m", "property": "refractive index and optical absorption", "method": {"name": "r²SCAN with spin–orbit coupling, by independent particles, without excitons, local fields or phonons", "program": "dft"}, "notes": ["Optical spectrum by independent particles, in the DFT code with r²SCAN and spin–orbit coupling, on the structure that r²SCAN relaxed, without excitons, local fields or phonons. Each transition is smeared by 0.1 eV, which limits how well an onset is placed.", "The remaining notes are on the crystal's structure and ground state.", "The ground state's two gaps alone don't show whether spin–orbit coupling has inverted the bands.", "With spin–orbit coupling a gap in r²SCAN is usually too narrow, unless the bands are inverted, so it needn't be nearer the real one than the gap without."], "caution": "Some of these results are doubtful; see the notes after them.", "values": {"refractive_index_at_589_nm": null, "onset_of_direct_absorption_at_1_per_μm_eV": null}, "structure": {"cell": {"a": 7.047}, "sites": [["Li", "8c", 0.25, 0.25, 0.25], ["Tl", "4a", 0, 0, 0], ["Sb", "4b", 0.5, 0.5, 0.5]], "relaxed_in": "r²SCAN", "starting_structure": "a calculated one from the Alexandria database"}, "ground_state": {"method": "r²SCAN", "program": "dft", "energy_above_hull_meV_per_atom": 39, "magnetic_order": "none"}, "notes_on_the_results": {"notes": ["Since the spectrum couldn't be moved to HSE06's gap, none of the figures in these notes is given as a value.", "The coupling has inverted r²SCAN's bands, as their symmetry shows, so the gap has closed and opened again. A shift would move such a gap the wrong way. So the spectrum isn't moved to HSE06's gap. r²SCAN's least direct gap is 0.12 eV with the coupling and 0.53 without, and its band gap 0.12 and 0.53.", "Averaged over polarisations, absorption reaches 1 per μm (10⁴ cm⁻¹) at 0.12 eV, which is at the band gap of 0.12 eV, and 10 per μm at 0.60 eV. At 589 nm (2.10 eV) it is 101 per μm.", "Up to 7 eV, the mean ε₂, smoothed by 0.1 eV, has peaks of 88 at 1.3 eV and 6.8 at 4.8 eV.", "With the ions held, the mean permittivity is 74.66 in the static limit, for a long-wave index of 8.64. At 589 nm the refractive index is 2.08. That photon's energy lies above the direct gap, so the index there is the real part of a complex one, and can change fast with the wavelength. The index doesn't rise from 656 nm to 486, where it is 2.53 and 1.47, so it has no Abbe number.", "Sunlight (AM1.5G) offers 69.0 mA/cm² above the band gap of 0.12 eV, of which a film 500 nm thick on a mirror, with no reflection at its front, absorbs 68.9. With only the radiative loss of a perfect absorber with that gap, the film's efficiency would be 0.3%.", "Without the coupling, by the same functional and shift, absorption would reach 1 per μm at 0.63 eV, which is 0.10 eV above its band gap of 0.53 eV; at 589 nm the absorption would be 124 per μm and the index 2.79; the film's efficiency would be 15.3%.", "With the coupling the unshifted direct gap is under 0.15 eV. In this sum one k-point at so narrow a gap stands for its whole cell of the mesh, or is missed, so the absorption near the edge and the permittivity can be out several times over.", "The remaining notes are on the crystal's structure and ground state.", "Without spin–orbit coupling, a narrow gap in r²SCAN of a compound of Sb, Te, Hg or Tl can be too wide as well as too narrow."], "on_the_method": {"known_error": "Our tests don't cover a spectrum that fails its checks."}}, "run_times": {"this_property": ["r²SCAN single point (4 atoms, 5×5×5 k-mesh): 4 s on 4 vCPUs (Intel Xeon).", "HSE06 single point with band energies (4 atoms, 6×6×6 k-mesh, bands at 1 k-point): 8 s on 16 vCPUs (AMD EPYC).", "r²SCAN+SOC single point with band energies (4 atoms, 5×5×5 k-mesh, with a search for the band edges over many further k-points): 6 s on 4 vCPUs (Intel Xeon).", "r²SCAN+SOC ground state and band symmetries (4 atoms, 6×6×6 k-mesh): 5 s on 16 vCPUs (Intel Xeon).", "r²SCAN+SOC single point with independent-particle optics (4 atoms, 7×7×7 k-mesh, 35×35×35 k-mesh for the optics, 70 bands): 2.1 min on 16 vCPUs (Intel Xeon).", "r²SCAN single point with independent-particle optics (4 atoms, 7×7×7 k-mesh, 35×35×35 k-mesh for the optics, 35 bands): 20 s on 16 vCPUs (Intel Xeon).", "r²SCAN single point with independent-particle optics (4 atoms, 6×6×6 k-mesh, 35 bands, k·p interpolation between the k-points): 18 s on 4 vCPUs (Intel Xeon).", "Together these used 44 vCPU-minutes."]}}